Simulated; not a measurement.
{"material": "Fd-3m HfMo₂(111) on Fm-3m Au(111)", "family": "joints between two conductors", "design": {"substrate": "Au", "film": "HfMo2", "fit": 1}, "method": "One abrupt interface between two stoichiometric slabs in vacuum, at 0 K, with the film strained to the substrate. Indices are on the axes of each space group's standard setting. Each crystal was relaxed beforehand in r²SCAN+rVV10 in VASP. The learned potential PET-MAD ranked its faces and endings, and with D3 chose the arrangement, and but for magnetic metals and some other magnets set the film's thinning and inner displacements and each slab's far face, which DFT holds as they are. r²SCAN+rVV10 in our DFT code (PAW, 480 eV, dipole correction) relaxed up to 6 Å on each side of the interface, and the same atoms of each slab alone, for up to three pairs of endings. The values are those of the pair with the highest work of separation less the cost of its two cuts, which is the potential's less what the bare slabs gain in DFT.", "check_against_measurements": {"summary": "The works were compared with published values for 30 pairs. The 6 pairs of solid elements, whose values rest on estimated surface energies, were 0.27 J/m² off (root mean square), but the 24 of a metal on a carbide, nitride or boride, mostly measured as liquid drops and then raised by 28% (the median by which the solid metals' calculated surface energies exceed their liquids' measured surface tensions), were 1.3 J/m² too high on average, and their differences hardly beat predicting none (1.15 against 1.26 J/m²). The work functions of 41 faces, nearly all of elements, were 0.31 eV off, and 0.11 eV too low on average. Works between other compounds, and the distance, are unchecked. About a fifth of the library was added after this comparison: most of its magnets, ordered alloys and semimetals, every crystal of over 24 atoms, and those with Pr, Nd or a noble gas.", "properties": {"work of separation": {"bar": "missed, with an error in a change of 1.18 J/m², against a bar of 0.45 and 1.44 for predicting no change", "least_change_taken_as_resolved": "1.45 J/m²"}, "contact potential": {"bar": "missed, with an error in a change of 0.41 eV, against a bar of 0.30 and 0.82 for predicting no change", "least_change_taken_as_resolved": "0.45 eV"}}}, "warnings": ["Nothing tests how far the two crystals would react in time, or whether this interface could be grown. Other faces, endings or oxygen contents can give very different values."], "caution": "Some of these results are doubtful; see the notes after them.", "substrate": {"formula": "Au", "space_group": "Fm-3m", "lattice_lengths_A": [4.112, 4.112, 4.112], "face": "(111)", "cells_in_the_ending": 1, "outer_planes_before_relaxing": "Au, Au at 2.4 Å", "bare_work_function_eV": 5.24}, "film": {"formula": "HfMo2", "space_group": "Fd-3m", "lattice_lengths_A": [7.535, 7.535, 7.535], "face": "(111)", "cells_in_the_ending": 1, "outer_planes_before_relaxing": "Mo₃, Hf at 1.6 Å, Mo at 2.2 Å, Hf at 2.7 Å", "on_the_relaxed_bare_face": "each element's outermost atom lies at a depth of 0.0 Å for Mo and 1.5 Å for Hf", "note": "The lattice lengths are the unstrained crystal's, and the bare levels the strained film's.", "bare_work_function_eV": 4.86}, "fit": "4 cells of HfMo₂(111) on 13 of Au(111), with [01-1] along [3-41], in 95.2 Å² and 137 atoms; the film is strained by −1.6% and −1.6% in the plane and +1.4% along its normal", "values": {"work_of_separation_J_per_m2": 4.14, "shortest_distance_across_A": 2.66, "contact_potential_eV": -0.38}, "standard_errors": {}, "definitions": {"work_of_separation_J_per_m2": "The energy to part the interface into two relaxed slabs, with the film still strained.", "shortest_distance_across_A": "The shortest distance between an atom of the substrate and one of the film.", "contact_potential_eV": "The film's work function less the substrate's, on the bare faces that join."}, "search": ["the learned potential PET-MAD, with D3's dispersion, relaxed 48 placings of 3 pairs of endings, and has a work of separation of 3.95 J/m² for this one", "HfMo₂ ends, before relaxing and in one cell of its face, in Mo₃, Hf at 1.6 Å, Mo at 2.2 Å, Hf at 2.7 Å"], "other_endings": ["in the same DFT with HfMo₂ ending in Hf, Mo at 0.5 Å, Hf at 1.1 Å, Mo₃ at 2.7 Å, which ranks 0.36 J/m² behind: contact potential −1.42 eV and work of separation 3.84 J/m², with a bare work function of 3.81 eV for HfMo₂ and Hf–Au nearest across (its joined cell's furthest atom, of Au, moved 0.69 Å)", "in the same DFT with HfMo₂ ending in Hf, Mo₃ at 1.6 Å, which ranks 1.14 J/m² behind: contact potential −2.24 eV and work of separation 3.24 J/m², with a bare work function of 2.99 eV for HfMo₂ and Hf–Au nearest across (its joined cell's furthest atom, of Au, moved 1.55 Å; less sure, for a rearranged joined cell and the start of a reaction or of mixing)"], "bonding": "shortest distance across 2.66 Å (Mo–Au, the film's atom first); contacts within 1.17 times their covalent radii and 0.7 Å of both atoms' shortest: Mo–Au 49.4 per nm² at 2.66–2.98 Å, Hf–Au 4.2 per nm² at 2.80–2.96 Å", "structure": {"cell_A": [[-2.907, 10.071, 0.0], [-7.268, -7.554, 0.0], [0.0, 0.0, 38.4]], "symbols": "Au Au Au Au Au Au Au Au Au Au Au Au Au Au Au Au Au Au Au Au Au Au Au Au Au Au Au Au Au Au Au Au Au Au Au Au Au Au Au Au Au Au Au Au Au Au Au Au Au Au Au Au Au Au Au Au Au Au Au Au Au Au Au Au Au Hf Mo Hf Mo Mo Mo Hf Mo Hf Mo Mo Mo Hf Mo Hf Mo Mo Mo Hf Mo Hf Mo Mo Mo Hf Mo Hf Mo Mo Mo Hf Mo Hf Mo Mo Mo Hf Mo Hf Mo Mo Mo Hf Mo Hf Mo Mo Mo Hf Mo Hf Mo Mo Mo Hf Mo Hf Mo Mo Mo Hf Mo Hf Mo Mo Mo Hf Mo Hf Mo Mo Mo", "substrate_atoms": 65, "positions_from_the_learned_potential_A": [[-5.81, -3.36, 7.52], [-5.81, -5.04, 9.95], [-4.36, -4.2, 12.32], [-5.91, -3.43, 14.7], [-5.9, -5.36, 17.14], [-7.27, -0.84, 7.52], [-7.27, -2.52, 9.95], [-5.81, -1.68, 12.32], [-7.29, -0.94, 14.55], [-8.03, -3.37, 18.19], [-8.72, 1.68, 7.52], [-8.72, -0.0, 9.95], [-7.27, 0.84, 12.32], [-8.68, 1.68, 15.02], [-8.7, -0.79, 16.94], [-4.36, -0.84, 7.52], [-4.36, -2.52, 9.95], [-2.91, -1.68, 12.32], [-4.3, -0.85, 14.81], [-4.93, -2.61, 17.09], [-5.81, 1.68, 7.52], [-5.81, -0.0, 9.95], [-4.36, 0.84, 12.32], [-5.77, 1.67, 14.66], [-6.16, -0.06, 16.85], [-7.27, 4.19, 7.52], [-7.27, 2.51, 9.95], [-5.81, 3.36, 12.32], [-7.26, 4.21, 14.74], [-6.72, 2.71, 17.06], [-2.91, 1.68, 7.52], [-2.91, -0.0, 9.95], [-1.45, 0.84, 12.32], [-2.91, 1.69, 14.75], [-4.11, 0.47, 18.39], [-4.36, 4.19, 7.52], [-4.36, 2.51, 9.95], [-2.91, 3.36, 12.32], [-4.39, 4.23, 14.67], [-3.61, 3.12, 17.13], [-5.81, 6.71, 7.52], [-5.81, 5.03, 9.95], [-4.36, 5.88, 12.32], [-5.87, 6.72, 14.86], [-6.07, 5.39, 18.37], [-7.27, -5.88, 7.52], [-2.91, 10.07, 9.95], [-8.72, 3.36, 12.32], [-7.27, -5.89, 14.73], [-9.48, 1.68, 18.22], [-1.45, 4.19, 7.52], [-1.45, 2.51, 9.95], [-7.27, -4.2, 12.32], [-1.5, 4.18, 15.11], [-1.42, 1.2, 17.12], [-2.91, 6.71, 7.52], [-2.91, 5.03, 9.95], [-8.72, -1.68, 12.32], [-2.91, 6.8, 14.56], [-3.95, 5.91, 16.9], [-1.45, -0.84, 7.52], [-4.36, 7.55, 9.95], [-2.91, 8.39, 12.32], [-1.4, -0.78, 14.72], [-2.23, -1.59, 17.18], [-8.03, -3.36, 30.88], [-1.48, 1.25, 30.45], [-3.67, 3.36, 29.92], [-6.57, -2.95, 28.28], [-1.12, 2.72, 28.28], [-1.85, 5.23, 28.28], [-3.67, 3.35, 26.63], [-8.03, -3.37, 26.1], [-1.49, 1.25, 25.55], [-2.21, 3.77, 23.9], [-4.03, 1.87, 23.91], [-6.93, -4.41, 23.9], [-1.47, 1.25, 22.28], [-3.67, 3.35, 21.73], [-8.02, -3.36, 21.18], [-5.16, 2.91, 19.49], [-3.33, 4.82, 19.43], [-2.49, 2.33, 19.56], [-5.85, 5.45, 30.88], [-6.57, 2.51, 30.45], [-5.85, -5.46, 29.92], [-4.39, 5.87, 28.28], [-6.21, 3.98, 28.28], [-4.03, -3.58, 28.28], [-5.85, -5.47, 26.63], [-5.85, 5.44, 26.1], [-6.57, 2.5, 25.55], [-7.29, 5.02, 23.91], [-9.11, 3.13, 23.91], [-4.75, 4.39, 23.9], [-6.57, 2.5, 22.25], [-5.83, -5.46, 21.75], [-5.85, 5.44, 21.21], [-7.3, -5.87, 19.5], [-5.54, -3.91, 19.53], [-7.7, 3.5, 19.54], [-9.48, 1.68, 30.88], [-2.94, 6.29, 30.45], [-2.21, -1.68, 29.92], [-8.03, 2.09, 28.28], [-2.58, 7.75, 28.28], [-0.39, 0.2, 28.28], [-2.21, -1.69, 26.63], [-9.48, 1.66, 26.1], [-2.94, 6.28, 25.55], [-3.66, 8.79, 23.9], [-5.49, 6.91, 23.9], [-8.39, 0.61, 23.9], [-2.96, 6.28, 22.26], [-2.2, -1.7, 21.74], [-9.47, 1.66, 21.19], [-3.67, -2.11, 19.55], [-1.74, -0.22, 19.57], [-4.01, 7.27, 19.44], [-4.39, 0.42, 30.88], [-5.12, -2.52, 30.45], [-7.3, -0.42, 29.92], [-2.94, 0.83, 28.28], [-4.76, -1.06, 28.28], [-5.48, 1.46, 28.28], [-7.3, -0.43, 26.63], [-4.39, 0.4, 26.1], [-5.12, -2.53, 25.55], [-5.85, -0.01, 23.88], [-7.67, -1.9, 23.9], [-3.3, -0.64, 23.92], [-5.12, -2.51, 22.26], [-7.29, -0.43, 21.69], [-4.36, 0.42, 21.21], [-8.8, -0.88, 19.61], [-6.88, 1.07, 19.39], [-6.14, -1.45, 19.39]], "relaxed_positions_A": [[-5.81, -3.36, 7.52], [-5.81, -5.04, 9.95], [-4.36, -4.2, 12.32], [-5.92, -3.43, 14.67], [-5.89, -5.37, 17.1], [-7.27, -0.84, 7.52], [-7.27, -2.52, 9.95], [-5.81, -1.68, 12.32], [-7.29, -0.94, 14.52], [-8.01, -3.38, 18.18], [-8.72, 1.68, 7.52], [-8.72, -0.0, 9.95], [-7.27, 0.84, 12.32], [-8.68, 1.68, 15.14], [-8.72, -0.79, 16.9], [-4.36, -0.84, 7.52], [-4.36, -2.52, 9.95], [-2.91, -1.68, 12.32], [-4.3, -0.87, 14.79], [-4.93, -2.65, 17.07], [-5.81, 1.68, 7.52], [-5.81, -0.0, 9.95], [-4.36, 0.84, 12.32], [-5.77, 1.66, 14.64], [-6.16, -0.09, 16.84], [-7.27, 4.19, 7.52], [-7.27, 2.51, 9.95], [-5.81, 3.36, 12.32], [-7.26, 4.2, 14.71], [-6.64, 2.73, 17.05], [-2.91, 1.68, 7.52], [-2.91, -0.0, 9.95], [-1.45, 0.84, 12.32], [-2.9, 1.71, 14.72], [-4.15, 0.46, 18.4], [-4.36, 4.19, 7.52], [-4.36, 2.51, 9.95], [-2.91, 3.36, 12.32], [-4.38, 4.21, 14.65], [-3.59, 3.12, 17.11], [-5.81, 6.71, 7.52], [-5.81, 5.03, 9.95], [-4.36, 5.88, 12.32], [-5.86, 6.73, 14.81], [-6.05, 5.38, 18.39], [-7.27, -5.88, 7.52], [-2.91, 10.07, 9.95], [-8.72, 3.36, 12.32], [-7.26, -5.9, 14.68], [-9.47, 1.68, 18.21], [-1.45, 4.19, 7.52], [-1.45, 2.51, 9.95], [-7.27, -4.2, 12.32], [-1.48, 4.19, 15.27], [-1.4, 1.15, 17.06], [-2.91, 6.71, 7.52], [-2.91, 5.03, 9.95], [-8.72, -1.68, 12.32], [-2.91, 6.78, 14.53], [-3.99, 5.93, 16.87], [-1.45, -0.84, 7.52], [-4.36, 7.55, 9.95], [-2.91, 8.39, 12.32], [-1.39, -0.79, 14.68], [-2.27, -1.58, 17.14], [-8.01, -3.35, 30.9], [-1.47, 1.26, 30.47], [-3.65, 3.36, 29.93], [-6.56, -2.94, 28.3], [-1.11, 2.72, 28.3], [-1.83, 5.24, 28.3], [-3.65, 3.36, 26.65], [-8.01, -3.36, 26.11], [-1.47, 1.25, 25.57], [-2.2, 3.78, 23.91], [-4.01, 1.88, 23.91], [-6.92, -4.41, 23.91], [-1.46, 1.26, 22.25], [-3.65, 3.36, 21.71], [-8.01, -3.36, 21.14], [-5.13, 2.91, 19.48], [-3.31, 4.83, 19.43], [-2.48, 2.3, 19.53], [-5.83, 5.46, 30.9], [-6.55, 2.52, 30.47], [-5.83, -5.45, 29.93], [-4.38, 5.87, 28.3], [-6.19, 3.98, 28.3], [-4.01, -3.57, 28.3], [-5.83, -5.46, 26.65], [-5.83, 5.45, 26.11], [-6.56, 2.51, 25.57], [-7.28, 5.04, 23.92], [-9.1, 3.14, 23.91], [-4.74, 4.4, 23.91], [-6.56, 2.51, 22.23], [-5.83, -5.46, 21.74], [-5.84, 5.44, 21.19], [-7.29, -5.89, 19.48], [-5.54, -3.94, 19.52], [-7.7, 3.51, 19.52], [-9.47, 1.68, 30.9], [-2.92, 6.3, 30.47], [-2.2, -1.67, 29.93], [-8.01, 2.1, 28.3], [-2.56, 7.76, 28.3], [-0.38, 0.21, 28.3], [-2.2, -1.68, 26.65], [-9.47, 1.67, 26.11], [-2.92, 6.29, 25.57], [-3.65, 8.81, 23.91], [-5.47, 6.92, 23.91], [-8.38, 0.63, 23.9], [-2.93, 6.28, 22.23], [-2.19, -1.69, 21.72], [-9.46, 1.66, 21.15], [-3.67, -2.12, 19.53], [-1.76, -0.22, 19.54], [-4.0, 7.29, 19.43], [-4.38, 0.43, 30.9], [-5.1, -2.52, 30.47], [-7.29, -0.41, 29.93], [-2.92, 0.84, 28.3], [-4.74, -1.05, 28.3], [-5.47, 1.47, 28.3], [-7.29, -0.42, 26.65], [-4.38, 0.41, 26.11], [-5.11, -2.52, 25.57], [-5.84, -0.0, 23.9], [-7.65, -1.89, 23.9], [-3.28, -0.63, 23.92], [-5.11, -2.51, 22.23], [-7.29, -0.42, 21.69], [-4.38, 0.42, 21.19], [-8.77, -0.87, 19.56], [-6.88, 1.06, 19.41], [-6.17, -1.46, 19.4]], "largest_force_eV_per_A": 0.064}, "notes_on_the_results": {"warnings": ["The joined cell has rearranged, moving an atom of Au in Au by 1.9 Å, and another search could end elsewhere."]}, "run_times": ["structure search with the learned potential PET-MAD and D3 (137 atoms): 374 s on 16 vCPUs (AMD EPYC).", "r²SCAN+rVV10 relaxation of a slab in our DFT code, 7 runs (65 to 137 atoms): 74 to 1,140 s each on 16 vCPUs (AMD EPYC, Intel Xeon).", "r²SCAN+rVV10 single point of a slab in our DFT code, 3 runs (137 atoms): 257 to 396 s each on 60 vCPUs (AMD EPYC, Intel Xeon).", "r²SCAN+rVV10 single point of a slab in our DFT code, 4 runs (65 to 72 atoms): 66 to 139 s each on 16 vCPUs (AMD EPYC)."]}